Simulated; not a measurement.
{"formula": "SiB3", "space_group": "Imma", "property": "band gap under pressure", "method": {"name": "r²SCAN, from cells of slightly less and more volume with the shape and atoms relaxed, at 0 K", "program": "dft", "known_error": "In our tests of r²SCAN on nine mostly stiff crystals without moments, the gap's dE/d ln V was on average 1.0 eV from the measured one and its dE/dP 7 meV per GPa, though a soft crystal's error per GPa can be many times that."}, "notes": ["The remaining notes are on the crystal's structure and ground state.", "The gap in r²SCAN is typically 20 to 30% too narrow, by our tests."], "values": {"gap_slope_with_pressure_meV_per_GPa": -15.1, "gap_slope_with_log_volume_eV": 2.45, "least_direct_gap_slope_with_log_volume_eV": 2.33, "hydrostatic_bulk_modulus_GPa": 163}, "structure": {"cell": {"a": 8.364, "b": 12.555, "c": 6.205}, "sites": [["Si", "8h", 0, 0.1546, 0.0025], ["Si", "8i", 0.2315, 0.25, 0.5637], ["B", "8h", 0, 0.0691, 0.7287], ["B", "8h", 0, 0.0744, 0.2764], ["B", "16j", 0.1107, 0.1126, 0.5027], ["B", "16j", 0.1749, 0.0016, 0.3447]], "relaxed_in": "r²SCAN", "starting_structure": "a calculated one from the Materials Project"}, "ground_state": {"method": "r²SCAN", "program": "dft", "energy_above_hull_meV_per_atom": 0, "band_gap_eV": 1.54, "magnetic_order": "none"}, "notes_on_the_results": {"notes": ["With 2% less and more volume (steps of 0.02 in ln V), and the shape and atoms relaxed, the pressure changes by +3.38 and −3.12 GPa, which is a bulk modulus of 163 GPa. Each 1% of volume changes a by 0.40%, b by 0.30% and c by 0.29%.", "The r²SCAN gap changes by −49 meV when squeezed and by +49 meV when stretched, so dE/d ln V is 2.45 eV and dE/dP is −15.1 meV per GPa.", "The least direct gap changes by −47 meV when squeezed and by +46 meV when stretched, so its dE/d ln V is 2.33 eV and its dE/dP is −14.3 meV per GPa."]}, "run_times": {"this_property": ["r²SCAN relaxation in a fixed cell, 6 runs (32 atoms, 135 k-points): from 15 s to 33 s (both of those: 3 steps) on 16 vCPUs, summing to 2.0 min.", "r²SCAN single point with band energies, 3 runs (32 atoms, 32 k-points, bands at 39 k-points): 4 to 9 s each on 16 vCPUs (AMD EPYC), summing to 18 s.", "Together these used 37 vCPU-minutes."]}}